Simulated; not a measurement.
{"formula": "YBiTe3", "space_group": "R3m", "property": "spin–orbit splittings at the band edges", "method": {"name": "r²SCAN with spin–orbit coupling", "program": "dft", "known_error": "In our tests on 11 semiconductors with no atom heavier than tellurium, r²SCAN's split-off energies were typically 5% under the measured ones (in Carrier and Wei, arXiv:cond-mat/0403409), while its gaps are usually too narrow, and its spin splittings have had only one test against measurement (Sakano et al., arXiv:1205.3005)."}, "notes": ["The bands, and so the gap, were made self-consistent with spin–orbit coupling, with no atom moved.", "Coordinates of k are in the reciprocal axes of the conventional cell.", "The remaining notes are on the crystal's structure and ground state.", "The ground state's two gaps alone don't show whether spin–orbit coupling has inverted the bands.", "Without spin–orbit coupling, the gap in r²SCAN+rVV10 of a compound of Pb, Bi or Po can be far wider than the real one, as it is in PbTe and Bi₂Te₃.", "With spin–orbit coupling a gap in r²SCAN+rVV10 is usually too narrow, unless the bands are inverted, so it needn't be nearer the real one than the gap without."], "caution": "Some of these results are doubtful; see the notes after them.", "values": {"r²SCAN_gap_without_the_coupling_eV": 1.27, "r²SCAN_gap_with_the_coupling_eV": 0.11, "valence_top_at": "near k = (0.02, 0.02, 1.5)", "conduction_bottom_at": "near k = (0.01, 0.03, 1.48)", "valence_spin_splitting_meV": 150, "conduction_spin_splitting_meV": 340, "conduction_spin_splitting_coefficient_α_eV_Å": 3.6}, "structure": {"cell": {"a": 4.367, "c": 31.336}, "sites": [["Y", "3a", 0, 0, 0], ["Bi", "3a", 0, 0, 0.2024], ["Te", "3a", 0, 0, 0.385], ["Te", "3a", 0, 0, 0.6053], ["Te", "3a", 0, 0, 0.8155]], "relaxed_in": "r²SCAN+rVV10", "starting_structure": "a calculated one from the Materials Project"}, "ground_state": {"method": "r²SCAN+rVV10", "program": "dft", "energy_above_hull_meV_per_atom": 26, "magnetic_order": "none"}, "notes_on_the_results": {"notes": ["In so narrow a gap the coupling may have inverted the bands, which this calculation doesn't check.", "Without the coupling, the valence edge at the zone-boundary point k = (0, 0, 1.5) has three levels within 272 meV. With it, the second pair of levels there lies 37 meV lower than the first, and the third 748 meV lower. The closest fit to one threefold level has a split-off energy of 703 meV. That doesn't count as a value, since the fit misses one of the levels by 83 meV.", "Without the coupling, the conduction edge isn't a threefold level that lies clear of the other bands, so it gets no split-off energy.", "Spins at the valence edge: the band's two branches lie 149 meV apart. The edge lies 0.060 Å⁻¹ from the zone-boundary point k = (0, 0, 1.5), where time reversal makes them meet, and 124 meV higher than the band there. At that point another level lies only 37 meV away, so no one linear coefficient describes it. In the directions that were tried, a step of 0.004 Å⁻¹ parts the two levels nearest the gap as an α of up to 1.98 eV Å would, which doesn't count.", "Spins at the conduction edge: the band's two branches lie 337 meV apart. The edge lies 0.054 Å⁻¹ from the zone-boundary point k = (0, 0, 1.5), where time reversal makes them meet, and 130 meV lower than the band there. Near that point they part by 2αk, with a linear coefficient α of 3.56 eV Å across [0 0 1] and next to nothing along it. The spins circle round the point at right angles to k, in Rashba's pattern. Their component along any one axis makes up at most 50% of their squared length, with each direction of k weighted by its splitting squared. Rashba's pattern makes up 100% of the spins' squared length, with the same weights."]}, "run_times": {"this_property": ["r²SCAN single point, 2 runs (5 atoms): 6 s (64 k-points) and 11 s (338 k-points) on 4 vCPUs (Intel Xeon Platinum 8488C).", "r²SCAN single point with band energies, 4 runs (5 atoms, 64 k-points): from 7 s (bands at 48 k-points) to 14 s (bands at 19 k-points) on 4 vCPUs, summing to 37 s.", "r²SCAN+SOC single point with band energies (5 atoms, 64 k-points, with a search for the band edges over many further k-points): 28 s on 16 vCPUs (AMD EPYC).", "Together these used 11 vCPU-minutes."]}}